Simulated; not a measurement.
{"formula": "Ge2TeSe", "space_group": "Pmc2_1", "property": "spin–orbit splittings at the band edges", "method": {"name": "r²SCAN with spin–orbit coupling", "program": "dft", "known_error": "In our tests on 11 semiconductors with no atom heavier than tellurium, r²SCAN's split-off energies were typically 5% under the measured ones (in Carrier and Wei, arXiv:cond-mat/0403409), while its gaps are usually too narrow, and its spin splittings have had only one test against measurement (Sakano et al., arXiv:1205.3005)."}, "notes": ["The bands, and so the gap, were made self-consistent with spin–orbit coupling, with no atom moved.", "Coordinates of k are in the reciprocal axes of the conventional cell.", "The remaining notes are on the crystal's structure and ground state.", "The ground state's two gaps alone don't show whether spin–orbit coupling has inverted the bands."], "caution": "Some of these results are doubtful; see the notes after them.", "structure": {"cell": {"a": 4.072, "b": 4.213, "c": 11.829}, "sites": [["Ge", "2a", 0, 0.0604, 0], ["Ge", "2b", 0.5, 0.4622, 0.2355], ["Te", "2a", 0, 0.0589, 0.7636], ["Se", "2b", 0.5, 0.4644, 0.0196]], "relaxed_in": "r²SCAN+rVV10", "starting_structure": "a calculated one from the Alexandria database"}, "values": {"r²SCAN_gap_without_the_coupling_eV": 0.33, "r²SCAN_gap_with_the_coupling_eV": 0.24, "valence_top_at": "near k = (0.43, 0, 0)", "conduction_bottom_at": "near k = (0.5, 0.02, 0)", "valence_spin_splitting_meV": 220, "valence_spin_splitting_coefficient_α_eV_Å": 1.1, "conduction_spin_splitting_meV": 21}, "ground_state": {"method": "r²SCAN+rVV10", "program": "dft", "energy_above_hull_meV_per_atom": 66, "magnetic_order": "none"}, "notes_on_the_results": {"notes": ["In so narrow a gap the coupling may have inverted the bands, which this calculation doesn't check.", "Without the coupling, neither edge is a threefold level that lies clear of the other bands, so no split-off energy is given.", "Spins at the valence edge: the band's two branches lie 221 meV apart. The edge lies 0.112 Å⁻¹ from the zone-boundary point k = (0.5, 0, 0), where time reversal makes them meet, and 98 meV higher than the band there. Near that point they part by 2αk, with a linear coefficient α of 1.07 eV Å along [1 0 0], 0.14 along [0 1 0], and next to nothing at right angles to both. The spins keep mostly to one axis, along [0 1 0]. Their component along it makes up 98% of their squared length, with each direction of k weighted by its splitting squared. By the same measure, Rashba's pattern makes up 37%.", "Spins at the conduction edge: the band's two branches lie 21 meV apart. The edge lies 0.031 Å⁻¹ from the zone-boundary point k = (0.5, 0, 0), where time reversal makes them meet, and 32 meV lower than the band there. That is more than the splitting, so the edge has been moved by something else, and no linear coefficient describes it. Close to that point the band's branches part by 2αk, with α of 0.98 eV Å along [0 1 0], 0.15 along [1 0 0], and next to nothing at right angles to both, which doesn't count as the edge's.", "The remaining notes are on the crystal's structure and ground state.", "In r²SCAN+rVV10, a gap as narrow as this crystal's is often half the real one, or less."]}, "run_times": {"this_property": ["r²SCAN single point, 2 runs (8 atoms): 8 s (50 k-points) and 15 s (196 k-points) on 4 vCPUs (Intel Xeon).", "r²SCAN single point with band energies (8 atoms, 120 k-points, bands at 145 k-points): 14 s on 16 vCPUs (AMD EPYC).", "r²SCAN single point with band energies, 4 runs (8 atoms, 120 k-points): from 12 s (bands at 25 k-points) to 17 s (bands at 52 k-points) on 4 vCPUs (Intel Xeon), summing to 57 s.", "r²SCAN+SOC single point with band energies (8 atoms, 80 k-points, with a search for the band edges over many further k-points): 28 s on 16 vCPUs (AMD EPYC).", "Together these used 17 vCPU-minutes."]}}